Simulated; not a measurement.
{"formula": "Sb17S27", "space_group": "P1", "property": "surface energy and work function", "of": {"face": "(0 0 1)", "terminations": ["2.5 S (out of 3 S), with 3 Sb at 0.95 Å beneath it as cut", "0.5 S (out of 3 S), with Sb at 1.01 Å beneath it as cut"]}, "method": {"name": "r²SCAN+rVV10 on a slab", "program": "dft", "known_error": "In our r²SCAN tests on four faces of Fe and Ni, work functions were 0.25 to 1.0 eV too low, and Fe's mean surface energy matched measurement; other magnets' are untested."}, "notes": ["The slab was started in the crystal's magnetic order, and no other was tried at the face.", "The surface stress is rough: in our test on one face of a metal, it went from 0.8 to 1.9 N/m with the mesh and the thickness.", "The cut shares one plane's atoms unevenly between the two sides, and a face that ends in a whole plane can have very different values.", "The cut breaks 10.8 Sb–S (2.74 to 2.94 Å) bonds per nm², besides 8.1 Sb–S (3.08 to 3.30 Å) contacts, for the two new faces together.", "The slab's two sides differ, so its energy and stress are their means, and any pair of numbers is in the order of the terminations.", "The slab is bare and stoichiometric. A learned potential (PET-OMat) chose its cut and starting positions, from which r²SCAN+rVV10 relaxed it, with its middle held. A reconstruction may have been missed, and no other thickness was tried.", "The values leave out spin–orbit coupling."], "caution": "Some of these results are doubtful; see the notes after them.", "values": {"mean_surface_energy_J_per_m2": 0.29, "work_function_eV": [5.12, 4.66], "mean_tensile_surface_stress_averaged_over_directions_N_per_m": 0.1, "outer_atoms_move_out_from_slab_middle_A": [{"S": {"least": -0.37, "greatest": -0.06}}, {"S": -0.1}]}, "structure": {"cell": {"a": 8.629, "b": 8.636, "c": 15.226, "alpha": 104.27, "beta": 95.2, "gamma": 94.74}, "sites": [["Sb", "1a", 0, 0, 0], ["Sb", "1a", 0.0096, 0.6201, 0.4047], ["Sb", "1a", 0.0763, 0.2919, 0.5464], ["Sb", "1a", 0.1716, 0.9536, 0.6766], ["Sb", "1a", 0.2365, 0.2114, 0.2301], ["Sb", "1a", 0.2663, 0.6209, 0.8121], ["Sb", "1a", 0.3357, 0.3322, 0.0048], ["Sb", "1a", 0.4091, 0.6194, 0.5349], ["Sb", "1a", 0.5022, 0.2816, 0.6776], ["Sb", "1a", 0.5683, 0.5623, 0.2189], ["Sb", "1a", 0.5951, 0.9447, 0.8098], ["Sb", "1a", 0.6506, 0.2718, 0.4067], ["Sb", "1a", 0.664, 0.6637, -0.003], ["Sb", "1a", 0.7418, 0.9576, 0.5362], ["Sb", "1a", 0.8389, 0.6225, 0.682], ["Sb", "1a", 0.9236, 0.286, 0.8184], ["Sb", "1a", 0.9351, 0.8786, 0.2149], ["S", "1a", 0.0023, 0.3121, 0.9781], ["S", "1a", 0.0306, 0.9816, 0.5019], ["S", "1a", 0.1157, 0.6285, 0.6142], ["S", "1a", 0.215, 0.9501, 0.2759], ["S", "1a", 0.2216, 0.2713, 0.7347], ["S", "1a", 0.2909, 0.6218, 0.3826], ["S", "1a", 0.2834, 0.5013, 0.151], ["S", "1a", 0.2966, 0.9325, 0.8368], ["S", "1a", 0.2979, 0.0777, 0.0742], ["S", "1a", 0.3439, 0.6445, 0.9712], ["S", "1a", 0.3623, 0.3075, 0.5004], ["S", "1a", 0.4437, 0.9696, 0.6124], ["S", "1a", 0.5522, 0.6088, 0.7416], ["S", "1a", 0.5623, 0.2439, 0.2486], ["S", "1a", 0.615, 0.8167, 0.15], ["S", "1a", 0.6424, 0.977, 0.3828], ["S", "1a", 0.6255, 0.2627, 0.8389], ["S", "1a", 0.6356, 0.4043, 0.0719], ["S", "1a", 0.6708, 0.9686, 0.9702], ["S", "1a", 0.6901, 0.6429, 0.4883], ["S", "1a", 0.79, 0.2952, 0.6149], ["S", "1a", 0.8894, 0.942, 0.7405], ["S", "1a", 0.9241, 0.5871, 0.2445], ["S", "1a", 0.9327, 0.1407, 0.1519], ["S", "1a", 0.9562, 0.3105, 0.3868], ["S", "1a", 0.9585, 0.6019, 0.838], ["S", "1a", 0.9763, 0.7342, 0.062]], "relaxed_in": "r²SCAN+rVV10", "starting_structure": "a calculated one from the Materials Project", "slab": {"atoms": 88, "thickness_A": 14.7, "surface_cell": {"a": 8.63, "b": 17.27, "gamma": 94.7}}}, "ground_state": {"method": "r²SCAN+rVV10", "program": "dft", "energy_above_hull_meV_per_atom": 71, "magnetic_order": "ferromagnetic", "kind_of_order_is_decided_in_this_method": false}, "notes_on_the_results": {"notes": ["The atoms of so soft a crystal can stay where the learned potential left them, with forces under the limit, so the outer atoms' moves are unsure.", "Another cut of this face gives 0.28 J/m², as the mean of its two sides.", "The remaining notes are on the crystal's structure and ground state.", "The magnetic order is undecided, since a rougher run with opposed spins, which are slight within the atomic spheres, ended near or below parallel spins and wasn't followed up. DFT often gives a metal weak moments that the real one lacks, so this one's may not be real."]}, "run_times": {"this_property": ["The learned potential PET-OMat, first guess at the structure, which DFT may not use (44 atoms): 12 s on 4 vCPUs (Intel Xeon).", "The learned potential PET-OMat, screening and relaxations of candidate slabs, 4 runs: from 87 s (at most 96 atoms, 1 face) to 7.6 min (at most 96 atoms, 13 faces) on 16 vCPUs, summing to 16 min.", "r²SCAN+rVV10 relaxation in a fixed cell, 5 runs (spin-polarised, cell with vacuum): from 9.4 min (88 atoms, 15 k-points, 12 steps) to 27 min (132 atoms, 8 k-points, 12 steps) on 32 vCPUs, summing to 83 min.", "r²SCAN+rVV10 relaxation in a fixed cell (44 atoms, 25 k-points, spin-polarised, cell with vacuum, 12 steps): 13 min on 16 vCPUs (Intel Xeon).", "r²SCAN+rVV10 single point, 2 runs (spin-polarised): 11 min (132 atoms, 15 k-points, cell with vacuum) and 28 min (88 atoms, 140 k-points) on 32 vCPUs.", "r²SCAN+rVV10 single point, 3 runs (spin-polarised): from 16 min (44 atoms, 225 k-points) to 27 min (88 atoms, 28 k-points, cell with vacuum) on 16 vCPUs (Intel Xeon), summing to 62 min.", "r²SCAN+rVV10 single point, 5 runs (spin-polarised): from 13 s (44 atoms, 49 k-points, cell with vacuum) to 30 s (132 atoms, 15 k-points, cell with vacuum) on one H100 GPU, summing to 1.8 min.", "Together these used 89 vCPU-hours and 1.8 min of an H100.", "These runs were for 6 cuts of its faces together."]}}